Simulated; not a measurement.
{"formula": "Rb4NpSe5", "space_group": "I4", "property": "magnetic ground state among collinear orders", "method": {"name": "r²SCAN+rVV10", "program": "dft", "known_error": "On compounds of Ce, Yb and the actinides in our tests, it told rightly whether a magnet has a net moment or is an antiferromagnet in 29 of 41, and gave moments to 30 of 43 that have no magnetic order."}, "notes": ["The moments are spins alone, and a site's is that within a sphere whose radius is about 0.4 of its atom's shortest bond.", "A label such as Se1 counts that element's sites, in the structure's order.", "The values with spin–orbit coupling rest on a further run, with no atom moved and the spins started along c. All the others leave it out. A small change in an actinide's spin doesn't show that the coupling matters little.", "The polarisation is averaged over about 0.1 eV.", "A partly filled 5f shell has several states in r²SCAN, and a calculation can end in one that is up to 0.1 eV per atom above the lowest, with another gap and another ranking of the magnetic orders.", "The moments on neptunium are the spins alone, without the orbital moment, which opposes the spin and is usually as large or larger. The real moments on neptunium, and their order, may be quite different, or they may vanish.", "r²SCAN+rVV10 can give a metal moments that are too large, or that the real one lacks, and can choose the wrong order."], "caution": "Some of these results are doubtful; see the notes after them.", "values": {"magnetic_order": "ferromagnetic", "kind_of_order_is_decided_in_this_method": false, "net_moment_μB_per_formula_unit": 1.0, "magnetisation_T": 0.032, "site_moments_μB": {"Np": 2.5, "Se1": -0.13, "Se2": -0.25}, "spin_polarisation_at_fermi_level_percent": 100, "whole_band_gap_of_the_insulating_spin_eV": 2.15, "with_spin_orbit": {"sizes_of_spin_moments_μB": {"Np": 2.21, "Se": {"from": 0.11, "to": 0.21}}, "net_spin_moment_μB_per_formula_unit": 0.93}, "without_it_on_the_same_k_points": {"sizes_of_spin_moments_μB": {"Np": 2.51, "Se": {"from": 0.13, "to": 0.25}}, "net_spin_moment_μB_per_formula_unit": 1.0}, "list_of_orders": [{"order": "parallel spins", "energy_meV_per_magnetic_atom": 0}, {"order": "spins opposed in none of the Np–Np pairs at 6.64 Å and half at 8.05 Å", "energy_meV_per_magnetic_atom": 1.7}, {"order": "spins opposed in none of the Np–Np pairs at 6.64 Å and all at 8.05 Å", "energy_meV_per_magnetic_atom": 7.3}, {"order": "spins opposed in half of the Np–Np pairs at 6.64 Å and 1/4 at 8.05 Å", "energy_meV_per_magnetic_atom": 17.2}, {"order": "spins opposed in all of the Np–Np pairs at 6.64 Å and half at 8.05 Å", "energy_meV_per_magnetic_atom": 73}]}, "structure": {"cell": {"a": 10.378, "c": 6.671}, "sites": [["Rb", "8c", 0.0825, 0.3047, 0], ["Np", "2a", 0, 0, 0.4657], ["Se", "2a", 0, 0, 0.0622], ["Se", "8c", 0.0853, 0.2429, 0.502]], "relaxed_in": "r²SCAN+rVV10", "starting_structure": "a calculated one from the Alexandria database"}, "ground_state": {"method": "r²SCAN+rVV10", "program": "dft", "energy_above_hull_meV_per_atom": 144}, "notes_on_the_results": {"notes": ["By their coarse meshes of k-points, the list's energies can be several meV off.", "The magnetic order is undecided, since the lowest states are too close to rank with confidence. One of them has opposed spins and no net moment, and the values are for another.", "This is the lowest state found from eight collinear starts. The list's distances and energies, per Np, are from rougher runs with fewer k-points, on the structure relaxed from parallel spins. With the two compared states relaxed and with the full k-points, the best other state lies 2.2 meV per Np higher. The list leaves out the state without moments, which lies at +938.", "It is a half-metal, with its gap in the minority spin. r²SCAN puts the filled 5f levels of neptunium too high and the empty ones too low, which can close a gap, and then makes its magnetic order and spin polarisation unreliable."]}}